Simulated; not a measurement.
{"formula": "Zr3Rh2In3", "space_group": "P-62m", "property": "relaxed structure and formation energy", "method": {"name": "r²SCAN", "program": "dft", "known_error": "On alloys and other crystals with few anions or none in our tests, it missed measured formation enthalpies by 0.05 eV per atom and volumes by 1.5% on average. Its competing phases and elements may have used one too. Put on one zero, their energies agreed within 0.13 meV per atom in nine of ten, but about one magnetic run in fifty ended in another state."}, "notes": ["A learned potential took the relaxation's first steps, and DFT finished it. No distortion of lower symmetry was looked for, except any that an order of spins or orbitals brings, so the crystal may be unstable against one.", "The hull is built from a list of measured and predicted phases of these elements, in the same method. Most of those were relaxed by a learned potential and then loosely by DFT, which in a few left the potential's cell as it was.", "In our tests the cohesive energies of 22 transition metals missed by 0.4 eV per atom on average, and a compound carries its elements' errors in proportion.", "The states at the Fermi level are averaged over about 0.1 eV.", "The formation energy is relative to ω-Zr (lower in r²SCAN than its usual form), fcc Rh and tetragonal In.", "Our list of phases has no other structure of this formula, so none was compared."], "structure": {"cell": {"a": 7.439, "c": 3.344}, "sites": [["Zr", "3f", 0.4235, 0, 0], ["Rh", "2d", "1/3", "2/3", 0.5], ["In", "3g", 0.7673, 0, 0.5]], "relaxed_in": "r²SCAN", "before_relaxation": {"source": "a calculated one, made by putting other elements into a structure from the Materials Project or the Crystallography Open Database and relaxing it with the learned potential PET-OMat", "space_group": "P-62m", "cell": {"a": 7.485, "c": 3.343}, "sites": [["Zr", "3f", 0.4203, 0, 0], ["Rh", "2d", "1/3", "2/3", 0.5], ["In", "3g", 0.766, 0, 0.5]]}}, "values": {"formation_energy_eV_per_atom": -0.698, "energy_above_hull_meV_per_atom": 0, "cohesive_energy_eV_per_atom": 5.09, "band_gap_eV": 0.0, "states_at_fermi_level_per_eV_per_atom": 0.37, "unenhanced_sommerfeld_coefficient_mJ_per_K2_per_mol_of_atoms": 0.86, "density_g_per_cm3": 8.54, "volume_Å3_per_atom": 20.03, "magnetic_order": "none", "dimensions_of_bonding": 3, "is_polar": false, "nearest_neighbours_Å": {"Zr–Rh": 2.78, "Rh–In": 2.93}, "neighbours": {"Zr": "4 Rh at 2.78 Å, 6 In (2 at 3.06 and 4 at 3.20 Å) and 2 Zr at 3.34 Å", "Rh": "6 Zr at 2.78 Å and 3 In at 2.93 Å", "In": "2 Rh at 2.93 Å, 4 In (2 at 3.00 and 2 at 3.34 Å) and 6 Zr (2 at 3.06 and 4 at 3.20 Å)"}, "shortest_distances_of_other_pairs_Å": {"Rh–Rh": 3.34}, "lowest_mixture_of_other_formulas": [{"formula": "Zr5Rh2In4", "space_group": "Pbam", "share_of_atoms": 0.55, "formation_energy_eV_per_atom": -0.647, "structure_is_from": "the Materials Project"}, {"formula": "Rh2ZrIn", "space_group": "I4/mmm", "share_of_atoms": 0.3, "formation_energy_eV_per_atom": -0.85, "structure_is_from": "OQMD"}, {"formula": "ZrIn2", "space_group": "I4_1/amd", "share_of_atoms": 0.15, "formation_energy_eV_per_atom": -0.4, "structure_is_from": "the Materials Project"}], "energy_above_that_mixture_meV_per_atom": -27}, "notes_on_the_results": {"notes": ["The relaxed crystal is itself among the listed phases, one built by analogy with a form of Ti₃Rh₂In₃.", "No lower state came from starting with parallel or opposed spins."]}, "run_times": {"relaxation_and_ground_state": ["The learned potential PET-MAD, first guess at the structure, which DFT may not use (8 atoms): 13 s on 4 vCPUs (Intel Xeon).", "r²SCAN single point, 11 runs: from 8 s (8 atoms, 275 k-points, light settings) to 45 s (16 atoms, 150 k-points, spin-polarised, light settings) on 4 vCPUs (AMD EPYC), summing to 3.8 min.", "r²SCAN single point (16 atoms, 198 k-points, spin-polarised, light settings): 34 s on 16 vCPUs (AMD EPYC).", "r²SCAN relaxation (8 atoms, 275 k-points, 5 steps): 29 s on 4 vCPUs (AMD EPYC).", "r²SCAN relaxation (8 atoms, 735 k-points, 4 steps): 12 s on 16 vCPUs (AMD EPYC).", "r²SCAN single point with band energies (8 atoms, 324 k-points, bands at 144 k-points): 30 s on 4 vCPUs (AMD EPYC).", "Together these used 32 vCPU-minutes."]}}